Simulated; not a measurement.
{"step": "HF* → F* + H*", "face": "δ-Ni₂Si(100)", "about": "Part of a network of reactions for the thermal atomic layer deposition of Ni2Si on itself. The slab was cut from the crystal at rev-vdW-DF2's lattice (a = 5.016, b = 3.715, c = 7.040 Å), and is 6.9 Å thick, with its lowest 44% of atoms held and Ni outermost. In rev-vdW-DF2 it had the lowest surface energy, by only 1 to 3%, of 57 endings of 9 low-index faces that aren't polar, each in its smallest cell, at chemical potentials midway between those of the film's equilibria with its two neighbouring solids. In rev-vdW-DF2's tests of this slab with Cl, CO and an adatom, a finer k-mesh than the energies' moved an energy of adsorption by up to 0.007 eV (0.5%), a wider cell (where the site was the same) by 0.009 eV (0.7%), and more held layers by 0.07 eV (5.0%), where the percentages are of those energies' mean size. The film is taken to be this form of the crystal, though it may grow in another, or be amorphous.", "method": "Plane-wave PAW DFT in our DFT code. rev-vdW-DF2 made the structures and vibrations, from starts that learned potentials proposed, and r²SCAN+rVV10, optB88-vdW and RPBE are single points on those structures. optB88-vdW is close kin to rev-vdW-DF2, so their agreement shows little, and RPBE has no dispersion, so it binds large fragments too weakly. A star marks what is adsorbed. Each fragment is alone in its cell on a clean face, where a film that grows is crowded and rough. Energies are electronic, with no zero-point energy unless they say so. The slab is Ni48Si24, with its lowest 32 atoms held, in a cell of 1.05 nm² by 22.5 Å, with a dipole correction. Its k-mesh is 2×2 shifted for structures and 3×3 for energies, which are extrapolated from a Gaussian smearing of 0.2 eV. Each energy had a search for lower electronic states. rev-vdW-DF2's also tested for a magnet, and the other methods have spin only where it found one. Wavenumbers are with the slab held still, so by the reduced mass the stretch of a bond to one of its atoms is too low, by up to about half where that atom is much the lighter. Reactants and products are each at their lowest found, and apart, from runs that aren't among those timed here. Free molecules and solids were relaxed in rev-vdW-DF2 too, in cells and meshes of their own, and each method has one cutoff for them and the slab. Atoms count as bonded within 1.22 times the sum of their covalent radii plus 0.1 Å, and hollows of different stacking aren't told apart.", "search": "The learned potential PET-MAD began 18 scans and 40 guesses with the bonds half made, and refined the lowest, which it also tried at 24 other places. Another learned potential climbed from 32 copies of the lowest tops. DFT tried 3 of the lowest paths, and a lower one may exist. Moves between sites and conformers are taken to be faster than the step. One calculator jumped between all these structures, which is the likely cause of any warning on its trajectory's energy.", "known_errors": ["Against 15 barriers of small molecules on Ru, Rh, Ir and NiAl, derived from measurements (three are those of functionals that match molecular beams, one of them RPBE), the mean absolute error was 0.41 eV (46% of the mean size) in rev-vdW-DF2, 0.50 (55%) in r²SCAN+rVV10, 0.35 (39%) in optB88-vdW and 0.16 (18%) in RPBE. On average rev-vdW-DF2 put the 7 from the gas 0.56 eV (77%) too low, the 5 splittings on the surface 0.29 eV (31%) too low and the 3 recombinations 0.28 eV (22%) too high. In rev-vdW-DF2, 29 differences between them of over 0.2 eV (0.87 on average) were 58% off, and 86% had the right sign. So rev-vdW-DF2 missed our pass mark (0.2 eV and 25%, with differences under 50% off and 85% right in sign). RPBE met it. Trends between faces are barely tested. No measured case had a halogen, a precursor or a large ligand, or was on Mo or a silicide.", "A random 162 steps were searched again on PET-MAD alone, about three times as hard and from another seed. In rev-vdW-DF2 its top was over 0.1 eV lower (about 14% of a typical barrier) in 24, and that much higher in 11. Only 10 of the lower ones were converged saddles that lead to the products, and those were at most 0.5 eV lower.", "As a test of the program alone, VASP made r²SCAN+rVV10 single points on the same structures for 1099 steps of smaller fragments without spin. Its barriers differed from our DFT code's by a mean 0.004 eV (0.6% of their mean size), and by at most 0.03."], "outcome": "The top is a saddle that was converged on DFT's forces, with a negative curvature along its mode. DFT relaxations from its two sides gave the structures before and after it. Those could stop at 0.05 eV/Å, so either may be a shelf and no true minimum.", "top_above_the_reactants_eV": {"rev-vdW-DF2": 0.51, "r²SCAN+rVV10": 0.53, "optB88-vdW": 0.52, "RPBE": 0.64, "range": "0.13 eV, 24% of their mean size (0.02 eV without RPBE)"}, "top_above_the_free_molecule_eV": {"rev-vdW-DF2": 0.21, "r²SCAN+rVV10": 0.13, "optB88-vdW": 0.22, "RPBE": 0.58, "range": "0.45 eV, 158% of their mean size (0.09 eV without RPBE)", "signs": "agree"}, "reaction_energy_eV": {"rev-vdW-DF2": -0.8, "r²SCAN+rVV10": -0.85, "optB88-vdW": -0.83, "RPBE": -0.7, "range": "0.15 eV, 19% of their mean size (0.05 eV without RPBE)", "signs": "agree"}, "rates": {"about": "By transition-state theory, at kT/h over the highest in free energy of the top and the two sides, with no tunnelling, diffusion or count of equivalent paths. Where two fragments meet, a constant is per site, and is to be multiplied by both coverages. The adsorbate's atoms vibrate harmonically on a rigid slab, with imaginary modes and those under 50 cm⁻¹ raised to that, which understates the entropy of what is loosely bound.", "°C": [200, 300, 400], "forward": {"rev-vdW-DF2_zero_point_change_to_the_top_eV": -0.15, "rev-vdW-DF2_prefactor_over_the_top_at_300_°C_per_s": "6.5e+11", "log10_rate_constant_per_s": {"rev-vdW-DF2": [8.0, 8.6, 9.1], "r²SCAN+rVV10": [7.7, 8.5, 9.0], "optB88-vdW": [7.8, 8.5, 9.0], "RPBE": [6.6, 7.5, 8.1], "range": [1.4, 1.1, 1.0], "range_without_RPBE": [0.3, 0.1, 0.1]}}, "backward": {"rev-vdW-DF2_zero_point_change_to_the_top_eV": -0.08, "rev-vdW-DF2_prefactor_over_the_top_at_300_°C_per_s": "4.7e+12", "log10_rate_constant_per_s": {"rev-vdW-DF2": [-0.5, 1.9, 3.5], "r²SCAN+rVV10": [-1.2, 1.3, 3.0], "optB88-vdW": [-1.0, 1.4, 3.2], "RPBE": [-0.9, 1.6, 3.3], "range": [0.7, 0.6, 0.5], "range_without_RPBE": [0.7, 0.6, 0.5]}}, "from_the_gas": {"about": "Of an ideal gas that is trapped at every collision, and then either leaves or takes this step, on 15 sites a nm².", "collisions_per_site_and_s_at_10_Pa": [18000.0, 16000.0, 15000.0], "log10_chance_per_collision": {"rev-vdW-DF2": [-3.5, -3.3, -3.1], "r²SCAN+rVV10": [-2.6, -2.5, -2.4], "optB88-vdW": [-3.6, -3.3, -3.1], "RPBE": [-7.4, -6.5, -5.8], "range": [4.8, 4.0, 3.4], "range_without_RPBE": [1.0, 0.8, 0.7]}}}, "in_rev-vdW-DF2": {"apart": {"HF*": "no bond to the slab", "F*": "F to 1 Si", "H*": "H to 2 Ni"}, "along_the_path": {"before": {"eV_against_the_top_on_the_structures_mesh": -0.51, "parting_F1–H2_Å": 0.96, "bonded": "no bond to the slab"}, "top": {"eV_against_the_top_on_the_structures_mesh": 0.0, "parting_F1–H2_Å": 1.46, "bonded": "F to 1 Ni; H to 1 Ni"}, "after": {"eV_against_the_top_on_the_structures_mesh": -0.58, "parting_F1–H2_Å": 4.14, "bonded": "F to 1 Ni; H to 2 Ni"}}, "at_the_top": {"bonds_to_the_slab_Å": {"F1–Ni(s)": [1.9], "H2–Ni(s)": [1.62]}, "bader_charge_e": -0.5, "bader_charges_e": {"F1": -0.64, "H2": 0.14}, "work_function_eV": {"clean": 4.95, "with_it": 5.47}, "d_band_centre_of_the_bonded_atoms_when_clean_eV": -1.33, "largest_move_of_a_slab_atom_Å": 0.11, "wavenumbers_cm-1": "432i 93 323 423 540 751", "structure_Å": "F1 0.00 0.00 1.67; H2 -0.87 0.93 0.95; Ni(s) 0.85 -0.67 0.10; Ni(s) -1.79 1.86 0.00"}}, "notes": ["No barrier was sought between the gas and its adsorbed state."], "run_times": ["a search for a fragment's poses with the learned potential PET-MAD (74 atoms): 109 s on 16 vCPUs (AMD EPYC).", "a search for a step's saddles with the learned potential PET-MAD (74 atoms): 2,604 s on 16 vCPUs (Intel Xeon).", "rev-vdW-DF2 search for a saddle and its ends in our DFT code, with the learned potential PET-MAD choosing the steps (74 atoms): 3,167 s on 16 vCPUs (Intel Xeon).", "rev-vdW-DF2 relaxation of a slab in our DFT code (72 atoms): 23 s on 16 vCPUs (AMD EPYC).", "rev-vdW-DF2 single point on a slab in our DFT code, with a search for lower electronic states, 3 runs (72 to 74 atoms): 21 to 228 s each on 16 vCPUs (AMD EPYC).", "r²SCAN+rVV10 single point on a slab in our DFT code, with a search for lower electronic states, 2 runs (72 to 74 atoms): 89 to 137 s each on 16 vCPUs (AMD EPYC).", "optB88-vdW single point on a slab in our DFT code, with a search for lower electronic states, 2 runs (72 to 74 atoms): 32 to 63 s each on 16 vCPUs (AMD EPYC).", "RPBE single point on a slab in our DFT code, with a search for lower electronic states, 2 runs (72 to 74 atoms): 26 to 29 s each on 16 vCPUs (AMD EPYC).", "searches for saddles and their ends with a learned potential, and not DFT (74 atoms): 5 s on one shared H100.", "rev-vdW-DF2 force constants of an adsorbate by finite differences in our DFT code (74 atoms): 176 s on 16 vCPUs (Intel Xeon)."]}